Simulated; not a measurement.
{"title": "A matched pair for the selective deposition of Mo: MoF₆, with no inhibitor, on oxidised Cu and on Si₃N₄", "precursor": "MoF₆ [molybdenum hexafluoride]", "co-reactant": "H₂ [hydrogen]", "series": ["Selective deposition: MoF₆ [molybdenum hexafluoride], with no inhibitor, on two surfaces. The first is each member in turn, and the second is amorphous Si₃N₄ with 4.3 NH₂ and 4.3 NH per nm²"], "method": "Plane-wave PAW DFT, on periodic slabs. Learned potentials quenched any glass and proposed the poses and paths, and r²SCAN+rVV10 refined the lowest, so it gives the structures, bond lengths and charges. The other functionals' energies are single points on those structures, with hybrids only where the slab has a gap. A lower pose or path may exist, and only a few sorts of first reaction were searched.", "known_errors": "Such calculations failed our test of whether they predict a measured selectivity. A kinetic rule, which we fixed beforehand, turned their energies into a call of growth on one surface, on the other, or with no selectivity. It was right for 22 of 50 published cases (44%), where always saying “no selectivity” is right for 25. Of the 25 selective cases it got 6 and had 3 backwards, and it called 9 of the other 25 selective. Where all the functionals agreed it was right for 19 of 38. On 24 further cases it got 11, as does that same guess. This tests the slabs, the energies and that rule together, and says nothing of any one energy's accuracy. The simpler comparisons of rates that are given here weren't tested themselves, and neither they nor the methods' agreement should be read as a forecast of whether or where a film grows. Each surface is one small, ideal patch, which is taken to stay as it is. A rate is that of the most reactive site that was found, however scarce, so a face with few such sites can seem as reactive as one with many. Steps, grain boundaries, dirt, later reactions, the precursor's decomposition in the gas and the growth of nuclei are left out, so a ratio of first steps' rates isn't a film's selectivity. This method's transition states missed our check against measurements: r²SCAN+rVV10 put 18 of 19, mostly of small molecules on silicon and metals, lower against the gas than experiments do, and was off by 0.38 eV on average (76% of their mean size, or 3.7 decades in a rate at 250 °C), and rev-vdW-DF2 by 0.30 eV (59%). A second check judged r²SCAN+rVV10's mean errors by pass marks that we fixed beforehand. Its measurements are mostly of small molecules, and its desorptions mostly of weakly bound ones, near 200 K. The 55 free-energy barriers to desorption from metals were 22% off, mostly too high, which passes, but is no better than guessing one value for all (rev-vdW-DF2 was 30% off, mostly too low, and misses). Without Au and Ag r²SCAN+rVV10's error is 32%, which would miss. The 31 on bare oxides and graphite were 18% off, which passes (rev-vdW-DF2 was 29% off, and misses). The 20 prefactors of desorption were 1.5 decades off, mostly too high, which only just passes, but is no better than guessing one value for all. The 16 free-energy barriers to a first reaction on metals were 26% off, mostly too low, which misses (rev-vdW-DF2 was 26% off, mostly too low, and misses). The 14 free-energy barriers to a layer's decomposition on metals were 51% off, mostly too high, which misses, and is no better than guessing one value for all (rev-vdW-DF2 was 50% off, and misses). The worst was four times too high, in a perfect layer that left its fragments no free site, and 3 more layers gave no value. The 10 chances that a precursor reacts at a collision were 4.2 decades off, too high in 8, which misses, and is no better than guessing one value for all (rev-vdW-DF2 was 4.0 decades off, too high in 8, and misses). About half of those references are our estimates from the dose that saturates a face, whereas the calculation is for its best site. The 12 chances that H₂ or CH₄ reacts at a collision with a metal were 1.6 decades off, too high in 12, which passes (rev-vdW-DF2 was 1.0 decades off, too high in 10, and passes). The 43 full layers' densities were 27% off, which misses. On metals the outcome was right for 42 of 43 molecules that react on heating, and 18 of 27 that leave whole, which misses. Another 5 of its slowest cases hadn't ended. No rate was checked for a precursor of Mo, Ru or Hf, on a native oxide, or for any precursor on a layer. The Si₃N₄ slab isn't in its lowest form. The values here count from the slab as it was prepared, unless they say otherwise.", "definitions": "Energies are electronic ones, in eV, with no zero-point term. A binding energy, a top and a reaction energy count from the surface and the molecule apart, and are negative where they lie lower. A reaction's top is its highest saddle, or what stands in for one, and its products may lie higher still. Its barrier is that top above the whole molecule's bound state, as it's given. No barrier was searched between that state and the gas or a path's start, so the desorption barrier is taken as the binding's size. A reaction's values are those of the site where its path was followed, and its product may lie lower at another. A table of the fastest reaction's rates takes each method's own fastest at each temperature. A star marks what is bound to the surface, and ·H a molecule or ligand that has taken up a hydrogen.", "rates": {"about": "Rates are by transition-state theory, from each named method's energies on r²SCAN+rVV10's structures, with a value for each temperature. The spread is the range of the methods' logarithms. rev-vdW-DF2 and optB88-vdW are close kin, so their agreement shows little. Gases are ideal, with their translation, rigid rotation, symmetry number and spin. Calculated vibrations are r²SCAN+rVV10's harmonic ones, of the whole molecule and of the surface's light atoms that it engages. A small imaginary one counts as real, and any under 50 cm⁻¹ is raised to that. Estimated vibrations come from a rule of ours, which turns a gas's rigid motions into soft vibrations and is fitted to calculated ones, so their prefactors are only typical ones. On 919 calculated states, most of them outside that fit, it misses the free energy's thermal part by 12% on average (about 13-fold in a rate at 280 °C), and by far more with bulky ligands, so it's shifted to match a like calculated state where there is one. Every site is taken to cover 0.2 nm², to match the calculated one, to ignore its neighbours and to trap each molecule that strikes it while it's empty. Desorption follows from that by detailed balance. “At once” marks a constant over kT/h, about 10¹³ s⁻¹, where this theory fails and no spread is given. A reaction's rate is how fast an unreacted site is converted for good, if that were its only reaction. A product can fall back until its by-product leaves, or until a further step uses it up, which is assumed to take a second. Only the time that a site spends unreacted is counted, so a rate can exceed that step's. The rate includes the wait for a molecule, so it can't exceed the collisions, and methods that all reach that limit may still differ on the barrier. Tunnelling, other conformers and a weakly bound molecule's free gliding are left out, so the spread isn't the whole error. These are single steps on an ideal face, and not rates of growth.", "celsius": [250, 400, 550], "pressures_Pa": {"precursor": 10, "co-reactant": 100}}, "surfaces": {"oxidised Cu": {"is": "Cu₂O(100) with 5.6 bridging OH per nm² (a model of copper's native oxide)", "note": "A real native oxide is disordered, can have Cu(II) at its top, and has the metal beneath it. This slab has none of those, and no Cu that lacks a bond.", "slab's_band_edges_from_the_vacuum_eV": {"r²SCAN+rVV10": {"highest_filled": -4.15, "lowest_empty": -3.0}, "HSE06-D3(BJ)": {"highest_filled": -4.9, "lowest_empty": -2.5}}}, "Si₃N₄": {"is": "amorphous Si₃N₄ with 4.3 NH₂ and 4.3 NH per nm²", "note": "This is one patch of 1.2 nm² of one glass, whose sites differ from each other and from other patches'. Its top has tetrahedra that share an edge, which may be unusually reactive.", "slab's_band_edges_from_the_vacuum_eV": {"r²SCAN+rVV10": {"highest_filled": -4.53, "lowest_empty": -0.76}, "HSE06-D3(BJ)": {"highest_filled": -5.15, "lowest_empty": -0.75}}}}, "precursor_on_the_clean_surfaces": {"oxidised Cu": {"cell": "1.43 nm², 120 atoms before the gas, 1×1 k-points and 570 eV", "doubts": ["Some of these results are doubtful; see the notes after them."], "whole_molecule": {"held_by": "its charge, as an ion, with 4 hydrogen bonds between its F and the face's H", "shortest_distances_Å": {"its F to the face's H": 1.82}, "its_most_stretched_bond": "Mo–F, by 6%", "bader_charge_of_the_bound_molecule_e": -1.19, "binding_energy_eV": {"r²SCAN+rVV10": -1.92, "rev-vdW-DF2": -1.12, "optB88-vdW": -1.37, "HSE06-D3(BJ)": -1.41, "spread": "0.80 eV (42%)"}, "vibrations": "calculated", "desorption": {"log10_prefactor_per_second_at_400_C": 14.6, "log10_rate_constant_per_second": {"r²SCAN+rVV10": [-2.8, 1.1, 3.6], "rev-vdW-DF2": [4.9, 7.1, 8.5], "optB88-vdW": [2.6, 5.3, 7.0], "HSE06-D3(BJ)": [2.2, 5.0, 6.7], "spread": [7.7, 6.0, 4.9]}}}, "fastest_reaction_by_r²SCAN+rVV10_at_400_C": {"equation": "O–H* + MoF₆ → O–MoF₅* + HF", "doubts": ["Some of these results are doubtful; see the notes after them."], "sort": "exchange of its F with the face's O–H", "lengths_at_its_top_Å": {"O–H, parting": 1.27, "H–F, forming": 1.07, "Mo–O, forming": 2.1}, "barrier_eV": {"r²SCAN+rVV10": 0.8, "rev-vdW-DF2": 0.66, "optB88-vdW": 0.69, "HSE06-D3(BJ)": 0.67, "spread": "0.14 eV (18%)"}, "reaction_energy_with_the_by_product_in_the_gas_eV": {"r²SCAN+rVV10": -1.45, "rev-vdW-DF2": -1.03, "optB88-vdW": -1.21, "HSE06-D3(BJ)": -1.37, "spread": "0.42 eV (29%)"}, "desorption_barrier_of_the_by_product_eV": {"r²SCAN+rVV10": 0.74, "rev-vdW-DF2": 0.51, "optB88-vdW": 0.57, "HSE06-D3(BJ)": 0.58, "spread": "0.23 eV (31%)"}, "vibrations": "calculated", "log10_prefactor_per_second_at_400_C": 11.6, "notes_on_the_results": {"doubts": ["The total spin changes on its way, and that crossing wasn't calculated."]}}, "other_reactions": [{"equation": "MoF₆ → MoF₅* + F*", "doubts": ["Some of these results are doubtful; see the notes after them."], "r²SCAN+rVV10": {"reaction_energy_eV": -1.34}, "notes_on_the_results": {"doubts": ["At 400 °C its product mostly falls back.", "The total spin changes on its way, and that crossing wasn't calculated."]}}], "notes_on_the_results": {"doubts": ["In r²SCAN+rVV10 both the bound molecule and the face have gained spin, so an electron has probably moved between them, and the binding includes that.", "The bound molecule is an ion, with a Bader charge of -1.2 e and no bond to the face.", "D3's coefficients for Mo switch near these structures, by a step of about 0.09 eV for each such atom, so HSE06-D3(BJ)'s values are less sure.", "The single point of the bound molecule has a force of 0.14 eV/Å, where the run that made its structure had 0.03."]}}, "Si₃N₄": {"cell": "1.16 nm², 105 atoms before the gas, 1×1 k-points and 570 eV", "whole_molecule": {"held_by": "1 bond between its Mo and the face's N and 4 hydrogen bonds between its F and the face's H", "shortest_distances_Å": {"its Mo to the face's N": 2.32, "its F to the face's H": 2.12}, "bader_charge_of_the_bound_molecule_e": -0.38, "binding_energy_eV": {"r²SCAN+rVV10": -1.23, "rev-vdW-DF2": -0.95, "optB88-vdW": -1.14, "HSE06-D3(BJ)": -1.15, "spread": "0.28 eV (23%)"}, "vibrations": "calculated", "desorption": {"log10_prefactor_per_second_at_400_C": 17.3, "log10_rate_constant_per_second": {"r²SCAN+rVV10": [7.0, 9.3, 10.8], "rev-vdW-DF2": [9.7, 11.4, 12.5], "optB88-vdW": [7.9, 10.0, 11.3], "HSE06-D3(BJ)": [7.8, 9.9, 11.3], "spread": [2.7, 2.1, 1.7]}}}, "fastest_reaction_by_r²SCAN+rVV10_at_400_C": {"equation": "N–H* + MoF₆ → N–MoF₅* + HF", "doubts": ["Some of these results are doubtful; see the notes after them."], "sort": "exchange of its F with the face's N–H", "lengths_at_its_top_Å": {"N–H, parting": 1.43, "Mo–F, parting": 1.9, "Mo–N, forming": 2.2}, "barrier_eV": {"r²SCAN+rVV10": 0.59, "rev-vdW-DF2": 0.58, "optB88-vdW": 0.62, "HSE06-D3(BJ)": 0.6, "spread": "0.04 eV (7%)"}, "reaction_energy_with_the_by_product_in_the_gas_eV": {"r²SCAN+rVV10": -0.37, "rev-vdW-DF2": -0.33, "optB88-vdW": -0.47, "HSE06-D3(BJ)": -0.64, "spread": "0.31 eV (84%)"}, "desorption_barrier_of_the_by_product_eV": {"r²SCAN+rVV10": 0.44, "rev-vdW-DF2": 0.39, "optB88-vdW": 0.44, "HSE06-D3(BJ)": 0.35, "spread": "0.09 eV (20%)"}, "vibrations": "calculated", "log10_prefactor_per_second_at_400_C": 12.1, "notes_on_the_results": {"doubts": ["Another proposed path, which might be lower, came to nothing in DFT."]}}, "other_reactions": [{"equation": "MoF₆ → MoF₅* + F*, opening one of the face's Si–N bonds", "r²SCAN+rVV10": {"reaction_energy_eV": -1.85}, "notes_on_the_results": {"doubts": ["At 400 °C its product mostly falls back."]}}]}}, "co_reactant_on_the_clean_surface": {"oxidised Cu": {"cell": "1.43 nm², 120 atoms before the gas, 1×1 k-points and 540 eV", "whole_molecule": {"held_by": "no bond or hydrogen bond, going by distances", "shortest_distances_Å": {"its H to the face's Cu": 3.04}, "bader_charge_of_the_bound_molecule_e": -0.01, "binding_energy_eV": {"r²SCAN+rVV10": -0.09, "rev-vdW-DF2": -0.07, "optB88-vdW": -0.09, "HSE06-D3(BJ)": -0.1, "spread": "0.03 eV"}, "vibrations": "calculated", "desorption": {"log10_prefactor_per_second_at_400_C": 12.0, "log10_rate_constant_per_second": {"r²SCAN+rVV10": [12.3, 12.2, 12.2], "rev-vdW-DF2": [12.4, 12.4, 12.3], "optB88-vdW": [12.2, 12.2, 12.2], "HSE06-D3(BJ)": [12.1, 12.1, 12.1], "spread": [0.3, 0.3, 0.2]}}}, "fastest_reaction_by_r²SCAN+rVV10_at_400_C": {"equation": "OH* + H₂ → H* + H₂O", "sort": "condensation of its H–H with the face's O–H group", "lengths_at_its_top_Å": {"H–H, parting": 0.88, "H–O, forming": 1.52, "Cu–H, forming": 1.6}, "barrier_eV": {"r²SCAN+rVV10": 1.02, "rev-vdW-DF2": 1.06, "optB88-vdW": 1.12, "HSE06-D3(BJ)": 1.07, "spread": "0.10 eV (10%)"}, "reaction_energy_with_the_by_product_in_the_gas_eV": {"r²SCAN+rVV10": 0.1, "rev-vdW-DF2": 0.08, "optB88-vdW": 0.18, "HSE06-D3(BJ)": 0.02, "spread": "0.16 eV (160%)"}, "desorption_barrier_of_the_by_product_eV": "The products lie under 0.1 eV higher apart than where the path ended, which may be a strained state.", "vibrations": "calculated", "log10_prefactor_per_second_at_400_C": 10.4}, "log10_rate_of_the_fastest_reaction_per_site_per_second": {"r²SCAN+rVV10": [-5.2, -3.1, -1.7], "rev-vdW-DF2": [-5.8, -3.5, -2.1], "optB88-vdW": [-6.1, -3.8, -2.3], "HSE06-D3(BJ)": [-5.5, -3.3, -2.0], "spread": [0.9, 0.7, 0.6]}, "other_reactions": [{"equation": "H₂ → H* + H*", "doubts": ["Some of these results are doubtful; see the notes after them."], "notes_on_the_results": {"doubts": ["At 400 °C its product mostly falls back.", "A stretch of its way has no located saddle, and a higher one may lie there.", "A path with a saddle 0.29 eV lower was passed over, for its poorer product or its other stages."]}}]}}, "co_reactant_on_what_the_precursor_leaves_at_250_C": {"oxidised Cu": {"the_fragment": "It's the product of O–H* + MoF₆ → O–MoF₅* + HF. The fragment is taken as given. By r²SCAN+rVV10 at 250 °C and 10 Pa it forms at 10^4.1 s⁻¹ for each site. That first reaction has doubts of its own. An atom that is called the face's may be the fragment's.", "cell": "1.43 nm², 125 atoms before the gas, 1×1 k-points and 570 eV", "doubts": ["Some of these results are doubtful; see the notes after them."], "whole_molecule": {"held_by": "no bond or hydrogen bond, going by distances", "shortest_distances_Å": {"its H to the face's O": 2.68}, "bader_charge_of_the_bound_molecule_e": 0.0, "binding_energy_eV": {"r²SCAN+rVV10": -0.06, "rev-vdW-DF2": -0.05, "optB88-vdW": -0.07, "HSE06-D3(BJ)": -0.09, "spread": "0.04 eV"}, "vibrations": "calculated", "desorption": {"log10_prefactor_per_second_at_400_C": 12.3, "log10_rate_constant_per_second": {"r²SCAN+rVV10": [12.8, 12.7, 12.7], "rev-vdW-DF2": [13.0, 12.9, 12.8], "optB88-vdW": [12.7, 12.7, 12.6], "HSE06-D3(BJ)": [12.6, 12.5, 12.5], "spread": [0.4, 0.4, 0.3]}}}, "fastest_reaction_by_r²SCAN+rVV10_at_400_C": {"equation": "MoF₅* + H₂ → MoHF₄* + HF", "doubts": ["Some of these results are doubtful; see the notes after them."], "sort": "transfer of its hydrogen to the fragment's F", "lengths_at_its_top_Å": {"H–H, parting": 0.76, "H–F, forming": 2.01, "Mo–H, forming": 2.56}, "barrier_eV": {"r²SCAN+rVV10": 1.14, "rev-vdW-DF2": 1.28, "optB88-vdW": 1.28, "HSE06-D3(BJ)": 1.09, "spread": "0.19 eV (17%)"}, "top_eV": {"r²SCAN+rVV10": 1.08, "rev-vdW-DF2": 1.23, "optB88-vdW": 1.21, "HSE06-D3(BJ)": 1.0, "spread": "0.23 eV (21%)"}, "reaction_energy_with_the_by_product_in_the_gas_eV": {"r²SCAN+rVV10": 1.62, "rev-vdW-DF2": 1.8, "optB88-vdW": 1.84, "HSE06-D3(BJ)": 1.37, "spread": "0.47 eV (29%)"}, "the_same_with_the_product_settled_to_a_lower_form_which_the_rates_do_not_use_eV": {"r²SCAN+rVV10": 1.11, "rev-vdW-DF2": 1.18, "optB88-vdW": 1.3, "HSE06-D3(BJ)": 0.92, "spread": "0.38 eV (34%)"}, "desorption_barrier_of_the_by_product_eV": {"r²SCAN+rVV10": 0.89, "rev-vdW-DF2": 0.91, "optB88-vdW": 0.93, "HSE06-D3(BJ)": 0.6, "spread": "0.33 eV (37%)"}, "vibrations": "calculated", "log10_prefactor_per_second_at_400_C": 10.7, "notes_on_the_results": {"doubts": ["The total spin changes on its way, and that crossing wasn't calculated.", "One of its bonds parts where no saddle was located, so its saddle is that of another stage.", "Its rate has the by-product leave before the product takes its settled form. If the two go together, the reaction may last more readily than its rate says, by up to 2.2 decades in r²SCAN+rVV10 at 250 °C.", "A path with a saddle 0.20 eV lower was passed over, for its poorer product or its other stages."]}}, "log10_rate_of_the_fastest_reaction_per_site_per_second": {"r²SCAN+rVV10": [-9.0, -5.5, -3.3], "rev-vdW-DF2": [-10.7, -6.8, -4.4], "optB88-vdW": [-11.1, -7.1, -4.6], "HSE06-D3(BJ)": [-6.7, -4.0, -2.4], "spread": [4.4, 3.1, 2.2]}, "notes_on_the_results": {"doubts": ["D3's coefficients for Mo switch near these structures, by a step of about 0.11 eV for each such atom, so HSE06-D3(BJ)'s values are less sure."]}}, "Si₃N₄": {"the_fragment": "It's the product of N–H* + MoF₆ → N–MoF₅* + HF. The fragment is taken as given. By r²SCAN+rVV10 at 250 °C and 10 Pa it forms at 10^4.0 s⁻¹ for each site. That first reaction has doubts of its own. An atom that is called the face's may be the fragment's.", "cell": "1.16 nm², 110 atoms before the gas, 1×1 k-points and 570 eV", "whole_molecule": {"held_by": "no bond or hydrogen bond, going by distances", "shortest_distances_Å": {"its H to the face's Si": 3.14}, "bader_charge_of_the_bound_molecule_e": 0.0, "binding_energy_eV": {"r²SCAN+rVV10": -0.08, "rev-vdW-DF2": -0.09, "optB88-vdW": -0.11, "HSE06-D3(BJ)": -0.1, "spread": "0.03 eV"}, "vibrations": "calculated", "desorption": {"log10_prefactor_per_second_at_400_C": 12.4, "log10_rate_constant_per_second": {"r²SCAN+rVV10": [12.7, 12.6, 12.6], "rev-vdW-DF2": [12.6, 12.6, 12.5], "optB88-vdW": [12.4, 12.4, 12.4], "HSE06-D3(BJ)": [12.5, 12.5, 12.4], "spread": [0.3, 0.2, 0.2]}}}, "fastest_reaction_by_r²SCAN+rVV10_at_400_C": {"equation": "MoF₅* + H₂ → MoHF₄* + HF", "doubts": ["Some of these results are doubtful; see the notes after them."], "sort": "transfer of its hydrogen to the fragment's F", "lengths_at_its_top_Å": {"H–H, parting": 2.05, "Mo–F, parting": 3.18, "Mo–H, forming": 1.65}, "barrier_eV": {"r²SCAN+rVV10": 0.89, "rev-vdW-DF2": 0.95, "optB88-vdW": 1.01, "HSE06-D3(BJ)": 0.98, "spread": "0.12 eV (13%)"}, "top_eV": {"r²SCAN+rVV10": 0.81, "rev-vdW-DF2": 0.86, "optB88-vdW": 0.9, "HSE06-D3(BJ)": 0.88, "spread": "0.09 eV (11%)"}, "reaction_energy_with_the_by_product_in_the_gas_eV": {"r²SCAN+rVV10": 1.25, "rev-vdW-DF2": 1.23, "optB88-vdW": 1.31, "HSE06-D3(BJ)": 0.86, "spread": "0.45 eV (36%)"}, "the_same_with_the_product_settled_to_a_lower_form_which_the_rates_do_not_use_eV": {"r²SCAN+rVV10": 1.02, "rev-vdW-DF2": 0.99, "optB88-vdW": 1.09, "HSE06-D3(BJ)": 0.54, "spread": "0.55 eV (54%)"}, "desorption_barrier_of_the_by_product_eV": {"r²SCAN+rVV10": 0.64, "rev-vdW-DF2": 0.59, "optB88-vdW": 0.63, "HSE06-D3(BJ)": 0.6, "spread": "0.05 eV (8%)"}, "vibrations": "calculated", "log10_prefactor_per_second_at_400_C": 9.0, "notes_on_the_results": {"doubts": ["Its saddle is very loose, or another motion's."]}}, "log10_rate_of_the_fastest_reaction_per_site_per_second": {"r²SCAN+rVV10": [-6.8, -4.6, -3.3], "rev-vdW-DF2": [-7.2, -5.0, -3.6], "optB88-vdW": [-7.6, -5.2, -3.8], "HSE06-D3(BJ)": [-7.3, -5.1, -3.7], "spread": [0.8, 0.6, 0.5]}}}, "comparison": {"about": "These are calculated steps on ideal slabs, and no forecast of whether or where a film grows, even where the methods agree. A rule that we built on such steps called 22 of 50 published cases of selective deposition rightly (44%), where always saying “no selectivity” gets 25. What follows comes from the same states as the rates above. The precursor's uptake is how often an empty site gains it for at least a second. Where the bound molecule stays that long, every collision is assumed to count, less any that a calculated saddle before that state turns back. Otherwise it's the collisions times the chance of its likeliest reaction that leaves its central atom there. It has a range where a product can fall back or carry that atom off, or where the whole molecule, if it ignored its neighbours, would fill most sites but leaves within a second, as the further step that uses that state up takes a second or no time. Where r²SCAN+rVV10 has a by-product leave within that second, its calculated exit is the further step, and gives no range.", "log10_of_the_precursor's_uptake_on_oxidised Cu_over_that_on_Si₃N₄": {"r²SCAN+rVV10": [0.2, 1.0, 1.7], "rev-vdW-DF2": [2.2, 2.7, 2.8], "optB88-vdW": [0.5, 1.8, "1.4 to 2.4"], "HSE06-D3(BJ)": [0.7, 1.6, 2.2], "spread": [2.0, 1.7, 1.4]}, "at_400_C": "By r²SCAN+rVV10, on oxidised Cu the precursor is taken up by reacting (O–H* + MoF₆ → O–MoF₅* + HF), at about 10^4 s⁻¹. On Si₃N₄ the precursor is taken up by reacting (N–H* + MoF₆ → N–MoF₅* + HF), at about 10^3 s⁻¹. Its calculated uptake is at least tenfold faster on oxidised Cu by all 4 methods. It's over 1 s⁻¹ on both by all 4 methods."}, "run_times": {"about": "Measured hours of all the calculations that this pair draws on, most of which other records share. A card is a GPU.", "programs": ["dft", "dft", "PET-MAD-S 1.6.0", "simple-dftd3 1.7"], "r²SCAN+rVV10": {"core_hours": 698.06}, "rev-vdW-DF2": {"core_hours": 36.66}, "optB88-vdW": {"core_hours": 34.59}, "HSE06-D3(BJ)": {"core_hours": 143.01, "card_hours": 0.15}, "searches, and other runs": {"core_hours": 219.66, "card_hours": 0.2}}}